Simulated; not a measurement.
{"formula": "LaY14In", "space_group": "Amm2", "property": "a calculation that gave no result", "of": {"calculation": "a calculation of field gradients", "settings": {"element": "In", "spin_orbit": false}}, "method": {"name": "a calculation of field gradients, for the crystal as relaxed in r²SCAN", "program": "dft"}, "notes": ["The remaining notes are on the crystal's structure and ground state.", "r²SCAN can give a metal moments that are too large, or that the real one lacks, and can choose the wrong order."], "caution": "The crystal's structure or ground state is in some doubt; see the notes after the results.", "structure": {"cell": {"a": 11.061, "b": 8.518, "c": 11.144}, "sites": [["La", "2a", 0, 0, 0], ["Y", "2b", 0.5, 0, -0.0326], ["Y", "2b", 0.5, 0, 0.4139], ["Y", "4c", 0.2751, 0, 0.1952], ["Y", "4c", 0.222, 0, 0.7583], ["Y", "4d", 0, 0.2921, 0.7608], ["Y", "4e", 0.5, 0.2027, 0.6948], ["Y", "8f", 0.2446, 0.2058, 0.4775], ["In", "2a", 0, 0, 0.5411]], "relaxed_in": "r²SCAN", "starting_structure": "a calculated one from the Alexandria database"}, "ground_state": {"method": "r²SCAN", "program": "dft", "energy_above_hull_meV_per_atom": 66, "magnetic_order": "ferrimagnetic", "kind_of_order_is_decided_in_this_method": false}, "notes_on_the_results": {"notes": ["The electrons settled in another state when they were calculated again.", "The remaining notes are on the crystal's structure and ground state.", "The crystal's relaxation moved far from the starting structure.", "Started from a learned potential's guess instead, DFT relaxes the crystal into another form, with space group Amm2 and 32.67 Å³ per atom, which is 32 meV per atom lower, and which the energy above the hull doesn't count.", "The magnetic order is undecided, since the runs disagree on how the lowest states rank."]}, "run_times": {"this_calculation": ["r²SCAN single point with electric field gradients, 2 runs (16 atoms, 360 k-points, spin-polarised): 7.8 to 17 min each on 16 vCPUs."]}}